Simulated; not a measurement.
{"film": "Ni2Si", "face": "δ-Ni₂Si(100)", "precursor": "Ni(tmeda)Cl2", "co_reactants": ["SiHCl3", "H2"], "abbreviations": {"tmeda": "tetramethylethylenediamine, C6H16N2"}, "about": "A calculated cycle of thermal atomic layer deposition (ALD), in growth on one face of the film itself, so it says nothing of nucleation on another material. Its values are calculated, and use a measurement only where they say so. The precursor and the process may never have been tried, and volatility wasn't calculated. * marks an adsorbed species, (g) a gas and (s) a solid. Formulas show which atoms are joined, and no multiple bonds.", "caveat": "In rev-vdW-DF2's tests of this slab with Cl, CO and an adatom, a finer k-mesh than the energies' moved an energy of adsorption by up to 0.007 eV (0.5%), a wider cell (where the site was the same) by 0.009 eV (0.7%), and more held layers by 0.07 eV (5.0%), where the percentages are of those energies' mean size. The film is taken to be this form of the crystal, though it may grow in another, or be amorphous.", "series": ["Thermal ALD on δ-Ni₂Si(100) with SiHCl3 and then H2, in which the metal's precursor changes", "Thermal ALD on δ-Ni₂Si(100) from Ni(tmeda)Cl2, in which the co-reactant changes", "Thermal ALD from Ni(tmeda)Cl2 and SiHCl3 and then H2, in which the film or its face changes"], "conditions": "Ni(tmeda)Cl2 at 10 Pa for 2 s, then SiHCl3 at 100 Pa for 10 s, then H2 at 100 Pa for 10 s, each followed by 5 s in vacuum.", "method": {"slab": "The slab was cut from the crystal at rev-vdW-DF2's lattice (a = 5.016, b = 3.715, c = 7.040 Å), and is 6.9 Å thick, with its lowest 44% of atoms held and Ni outermost. In rev-vdW-DF2 it had the lowest surface energy, by only 1 to 3%, of 57 endings of 9 low-index faces that aren't polar, each in its smallest cell, at chemical potentials midway between those of the film's equilibria with its two neighbouring solids.", "dft": "Plane-wave PAW DFT in our DFT code. Each adsorbed fragment and each step was calculated alone on a slab about 11 to 14 Å wide. Learned potentials proposed poses and paths, and rev-vdW-DF2 gave the structures and the adsorbates' harmonic vibrations. r²SCAN+rVV10, optB88-vdW and RPBE are single points on those. optB88-vdW is close kin to rev-vdW-DF2, so their agreement shows little. RPBE has no dispersion, and can leave a molecule unbound on those structures, which acts as a false barrier to its landing, so its kinetics means little for bulky precursors.", "network": "The steps were listed by rule: the loss of each ligand, the scissions of small fragments, chosen transfers of H and of ligands, and the ways to volatile products. A step outside that list may be faster. A metal complex or silane that any of our cycles doses is taken only in the pose in which it lands, even where a step makes it on the face. Some have a form that is lower by 0.2 to about 2 eV, so such a step can be far too slow. A larger ligand breaks down only by the one or two routes that a rough search with the learned potential PET-MAD found easiest, and takes H in one order. That choice matters: for one Ru precursor, adding other cycles' carbon fragments cut the growth 7 to 600 times, and the precursor's own deposition thousands of times.", "rates": "Harmonic transition-state theory, on the adsorbates' own modes less a saddle's lowest, with those under 50 cm⁻¹ raised to that, and ideal gases with their full entropy. There's no tunnelling, and equivalent paths count once. Diffusion and a molecule's landing in its adsorbed state are assumed to have no barrier. An atom joins or leaves a solid, with no barrier, as a bare adatom. On a flat face a lone one usually lies well above the solid, so the last ligand may leave more easily at a real step or island. A metal atom can also do so with one of the face's O, as at a kink, and in a further run with one halogen. Either can give etching, which may or may not be real. Where DFT's layers of a compound film's own elements, or of Al or Zn, gather into islands, atoms also pass straight between those and the solids, which can speed etching as well as growth, though a step's values are a lone adatom's. Other atoms first have to leave theirs.", "simulation": "Our own mean-field rate equations, with 15 sites a nm² and nothing fitted to measurements, ran from the clean face for up to 100 cycles. Residues can go on building up for thousands, so even a growth that isn't marked as still changing may later fall, or stop. By-products never return, one with a metal, Si or B but no C or H leaves no faster than its vapour pressure in that functional allows (where it isn't also a reactant, and the calculated solids and 100 Pa of O2 can make it up; RPBE's is often many powers of ten above the others', and can give false etching), and the face keeps its structure. In a cycle, residues stay on top and block the face, and a solid that their chemical potentials favour is only noted. The precursor was also run by itself, on the steps that all its cycles on this face share, and once more with its metal's carbides, nitrides, oxides and phosphides free to grow and one atomic layer of the film within reach. Any carbon of its own can also become graphite, with no barrier, in a third such run, and in no other. In those three its own O, and its N except on a nitride, are crowded as its other fragments are. No other solid has a surface of its own, so the model can miss the growth of an oxide that ends a real window. The cycles ended sooner only where they repeated exactly, or were very slow to integrate. Any others are marked as still changing if their deposit varied by over 5% plus 0.005 atoms a nm² in the last 30, unless they swing. A swing's mean can depend on the time steps. The metal and each calculated compound of the film's two elements can grow, with no barrier to nucleation or to mixing, though a bare metal atom reaches a compound only through its pure solid, and one atomic layer of the earlier film can react in each cycle, or in the whole of a reactant's run by itself. Many windows rest on that depth. Si or B that nothing takes up stays adsorbed, so its dose limits itself by assumption. Bare foreign adatoms that are under 1e-20 a site name no solid, unless the face also holds islands of them, or bare carbon chains.", "crowding": "A fragment's binding weakens as in DFT's layers of it, or of one with the same two or more atoms other than H, and steeply beyond the densest, which a small cell can make too sharp for a large ligand. Any other, and NH3, is raised by the layer's spreading pressure times its van der Waals footprint, and if it's volatile by at most its binding. Any attraction in DFT's layers is left out, unless single atoms gather into islands. A gas with a calculated vapour pressure counts as volatile above 1e-4 Pa, a sharp switch that can itself start or stop the growth. Only this cycle's own layers lend their curves, so another cycle on this face may crowd the same fragment differently. A molecule that may lie on top of the layer takes almost no room, so one that evaporates slowly can pile up past a layer. A metal complex's saddle is raised as its reactants are, and any other by the mean of its two sides. There are no hydrogen bonds between unlike species, so NH3 and H2O are hindered too much. In 5678 of our rev-vdW-DF2 calculations of a fragment or a saddle in a layer of another, made after this rule was chosen, the mean rise was 0.52 eV, and 0.80 eV by this rule, whose mean error was 0.50 eV (77% of the rises' mean size). 40% of those layers were of O, CO, Cl or F, and 75% on pure metals. A full layer can jam, since a step's products need their whole size in it, which can give a false lack of growth. Growth can be very sensitive to those sizes: making one residue 7% smaller cut one cycle's a hundredfold, and giving fragments that differ only in H their own sizes, in place of one, moved some onsets by over 200 K, in several functionals alike. The model also assumes that H crowds only H, that bare metal atoms crowd only each other, that a co-reactant's own O, N, halogen, Si, B, Al or Zn species crowd only each other (but for O beside a halide or oxide precursor), and that all the rest crowd each other. In DFT's layers those groups do crowd each other. The assumption stands in for a real layer's defects and for reactions on top of it, so the groups' amounts can add up to more than a real face holds. One further run has a single group. Where a layer was calculated in two cells, and its lone fragment binds more strongly in the wider one than in the narrower, that gain is left out, as is any smaller repulsion."}, "checks_against_measurements": ["This model missed our pass mark against published processes (70% of each outcome right, and temperatures within 50 K, better than guessing their median and 75% in order). So did an earlier version, whose cases guided its changes. It ran at its own doses, on flat faces, and is fitted to no case, but wasn't built blind to any. Growth counted, self-limited or not, at any temperature that the paper tried, unless one foreign solid stayed favoured. The figures are rev-vdW-DF2's. Its new cases are too few for a pass. Of 6 processes that grew the metal, it grew it in 3, but all of those are just old cases with one more dose. In 6 that grew an oxide or a nitride, it grew no metal, but nothing else either. For 7 precursors, its temperatures of decomposition were a mean 219 K from the published ones (42% of the absolute temperature; +162 K with its sign), or 120 K (23%; +40 K) if their carbon can become graphite, against 85 K for guessing their median. Many of the published ones are only upper bounds, and one is disputed. On the old cases, which are no test of the changes, it grew the metal in 19 of the 24 that did (RPBE in 4, and rev-vdW-DF2 in 2 if every adsorbate crowds every other), and wrongly in 3 of the 11 that didn't. It was off by 78 K (16%; +58 K) in 18 lowest reported temperatures of growth, against 47 K for guessing, and by 267 K (50%; +255 K) in 8 of decomposition, or 126 K (24%; +37 K) with graphite, against 86 K. Temperatures outside 50 to 650 °C count as those ends, and without graphite 9 of the 15 precursors didn't decompose below 650 °C. Most of the processes that grew the metal burn the ligands of Ru, Rh or Ir, and none confirms the model's growth from a chloride, or of a silicide or an aluminide.", "Against the tabulated enthalpies of 26 whole reactions of 12 precursors (halides, carbonyls and RuO₄), for each molecule of precursor, the mean absolute error was 1.57 eV (47% of the mean size) in rev-vdW-DF2, 1.59 (47%) in r²SCAN+rVV10, 1.94 (57%) in optB88-vdW and 1.76 (52%) in RPBE. Every one was too far uphill in every method, so the methods' spread doesn't show this error. VASP repeated three of them in all but RPBE, and was a further 0.05 to 0.36 eV uphill (2% to 13% of the error). In rev-vdW-DF2, 93 differences between them of over 0.3 eV (5.1 on average) were 15% off, and 95% had the right sign. So rev-vdW-DF2 missed our pass mark (0.5 eV and 15%). For 3 that burn two precursors' ligands, the mean absolute error was 5.53 eV (8.9% of the mean size) in rev-vdW-DF2, 4.46 (7.1%) in r²SCAN+rVV10, 5.67 (9.1%) in optB88-vdW and 4.88 (7.8%) in RPBE. So rev-vdW-DF2 missed our pass mark (the same).", "Against 15 barriers of small molecules on Ru, Rh, Ir and NiAl, derived from measurements (three are those of functionals that match molecular beams, one of them RPBE), the mean absolute error was 0.41 eV (46% of the mean size) in rev-vdW-DF2, 0.50 (55%) in r²SCAN+rVV10, 0.35 (39%) in optB88-vdW and 0.16 (18%) in RPBE. On average rev-vdW-DF2 put the 7 from the gas 0.56 eV (77%) too low, the 5 splittings on the surface 0.29 eV (31%) too low and the 3 recombinations 0.28 eV (22%) too high. In rev-vdW-DF2, 29 differences between them of over 0.2 eV (0.87 on average) were 58% off, and 86% had the right sign. So rev-vdW-DF2 missed our pass mark (0.2 eV and 25%, with differences under 50% off and 85% right in sign). RPBE met it. Trends between faces are barely tested. No measured case had a halogen, a precursor or a large ligand, or was on Mo or a silicide.", "Against 9 binding energies of H, O and small molecules on Ru, Rh and Ir, derived from measurements, the mean absolute error was 0.33 eV (29% of the mean size) in rev-vdW-DF2, 0.49 (43%) in r²SCAN+rVV10, 0.33 (29%) in optB88-vdW and 0.29 (25%) in RPBE. In rev-vdW-DF2, all of them were too strong. RPBE's error is mostly that of NH₃ and two alkanes, which it binds too weakly or not at all. In rev-vdW-DF2, 7 differences between them of over 0.2 eV (0.61 on average) were 25% off, and 100% had the right sign. So rev-vdW-DF2 missed our pass mark (0.2 eV and 25%, with differences under 50% off and 85% right in sign). Trends between faces are barely tested. No measured case had a halogen, a precursor or a large ligand, or was on Mo or a compound."], "this_network": {"fragments": 87, "steps": {"with a saddle": 125, "with an estimated top": 4, "dropped, since a fragment of theirs falls apart by itself": 1}, "layers": 18}, "how_steps_are_given": "Each functional's list is the reaction energy and the barrier (electronic, in eV), and log10 of the rate constant per second at 200, 300 and 400 °C. All are for the bare face, and count from reactants that lie apart, so crowding changes them. A rate is the constant times each reactant's coverage, and a landing's is for one site at its dose's pressure. The bonds and the prefactor are rev-vdW-DF2's, and the prefactor goes with the electronic barrier at 300 °C. The lists of fastest steps rank only scissions, chosen transfers and desorption, and not additions or most other reverse steps, which may be faster.", "cycle": {"simulation": "rev-vdW-DF2's at 275 °C", "outcome": "self-limited growth; a dose converts or removes nearly all of the main solid within reach, so the amounts may depend on that assumed depth", "its last cycle's balance for each Ni atom, to two figures, without traces but with side reactions, which an endless supply of gas can make huge": "Ni(tmeda)Cl2(g) + 29 SiHCl3(g) → 0.022 Ni3Si2(s) + 0.32 Ni2Si(s) + 0.3 NiSi(s) + 0.93 tmeda(g) + 13 SiCl4(g) + 15 SiCl2(g) + 0.078 C2H2(g) + 0.08 HCN(g) + 12 H2(g) + 6.1 HCl(g)", "route": "One closed route along that cycle's net flows, for one unit of Ni2Si. Others run beside it, so its net reaction needn't be the balance. On balance this route takes up no H2.", "net": {"reaction": "2 Ni(tmeda)Cl2(g) + 8 SiHCl3(g) → Ni2Si(s) + 2 tmeda(g) + 7 SiCl4(g) + 4 H2(g)", "electronic energy, and free energy at 200, 300 and 400 °C with each gas at 1 bar, in eV": {"rev-vdW-DF2": [-3.27, -5.05, -5.35, -5.65], "r²SCAN+rVV10": [-1.93, -3.71, -4.01, -4.31], "optB88-vdW": [-2.75, -4.53, -4.83, -5.13], "RPBE": [-3.04, -4.82, -5.11, -5.41]}, "agreement": "The functionals agree on the sign at 300 °C, where they differ by up to 1.34 eV, or 28% of its mean size.", "by_other_methods": {"about": "Enthalpy at 298 K, partly from measurement. The gases and the solid's free atoms are in each method, in Gaussians, with rev-vdW-DF2's vibrations. The atoms condense by their elements' measured enthalpies of sublimation (CRC Handbook, 2000), and a compound forms from its elements in rev-vdW-DF2. It has no spin–orbit coupling, whose lowering of a heavy atom would put deposition further downhill. No rate or simulation uses it. Against the tabulated enthalpies of 12 reductions of gaseous halides and oxides by H₂, the mean absolute error was 0.46 eV (20% of the mean size) in ωB97M-V, 0.55 (23%) in ωB97M(2) and 0.35 (15%) in CCSD(T). So ωB97M-V missed our pass mark (0.5 eV and 15%). On the 26 reactions by which the slabs' methods were checked, the mean absolute error was 0.72 eV (21% of the mean size) in ωB97M-V, 0.85 (25%) in ωB97M(2) and 0.32 (9.4%) in CCSD(T). On the 3 that burn ligands, the mean absolute error was 1.68 eV (2.7% of the mean size) in ωB97M-V, 1.68 (2.7%) in ωB97M(2) and 0.32 (2.1%) in CCSD(T) (on the 1 that gave a value). No scored case had Rh or Ir. The double hybrid ωB97M(2) can break down on Ni and Co complexes: it gives 4.0 eV for Ni(CO)4 → Ni + 4 CO, over twice CCSD(T)'s 1.9. No scored case had Co.", "enthalpy_at_25_°C_eV": {"CCSD(T)": -1.77, "ωB97M-V": -2.39, "ωB97M(2)": -1.76}}}, "doses": [{"dose": "Ni(tmeda)Cl2", "sum": "2 Ni(tmeda)Cl2(g) → 2 NiCl2* + 2 tmeda(g)", "steps": [{"step": "Ni(tmeda)Cl2(g) → Ni(tmeda)Cl2*", "times": "2", "rev-vdW-DF2": [-2.59, 0.0, 3.7, 3.7, 3.6], "r²SCAN+rVV10": [-2.32, 0.0, 3.7, 3.7, 3.6], "optB88-vdW": [-2.69, 0.0, 3.7, 3.7, 3.6], "RPBE": [-0.89, 0.0, 3.7, 3.7, 3.6]}, {"step": "Ni(tmeda)Cl2* → NiCl2* + tmeda*", "times": "2", "note": "Its top isn't a converged saddle, but is held where a learned potential's was.", "rev-vdW-DF2": [-1.69, 11.0, 11.4, 11.7], "r²SCAN+rVV10": [-1.7, 0.0, 13.0, 13.1, 13.1], "optB88-vdW": [-1.54, 0.2, 11.4, 11.7, 11.9], "RPBE": [-1.35, 0.24, 11.0, 11.4, 11.6], "log10_prefactor": 13.4}, {"step": "tmeda* → tmeda(g)", "times": "2", "rev-vdW-DF2": [2.47, 2.47, -5.6, -1.3, 1.7], "r²SCAN+rVV10": [2.81, 2.81, -9.2, -4.2, -0.8], "optB88-vdW": [2.56, 2.56, -6.5, -2.0, 1.1], "RPBE": [0.77, 0.77, 12.6, 13.1, 13.1], "log10_prefactor": 20.5}]}, {"dose": "SiHCl3", "sum": "2 NiCl2* + 8 SiHCl3(g) → Ni2Si(s) + 7 SiCl4(g) + 4 H2(g)", "steps": [{"step": "SiHCl3(g) → SiHCl3*", "times": "8", "rev-vdW-DF2": [-1.57, 0.0, 4.8, 4.8, 4.8], "r²SCAN+rVV10": [-1.81, 0.0, 4.8, 4.8, 4.8], "optB88-vdW": [-1.52, 0.0, 4.8, 4.8, 4.8], "RPBE": [-0.62, 0.0, 4.8, 4.8, 4.8]}, {"step": "SiHCl3* → SiCl3* + H*, with no saddle by assumption", "times": "8", "note": "Many starts of SiHCl3* fell apart as they relaxed on the learned potential PET-MAD, so the simulation lets it split and rejoin with no saddle, beside any path that has one. DFT didn't test that.", "reaction_energy_eV": {"rev-vdW-DF2": -0.25, "r²SCAN+rVV10": -0.22, "optB88-vdW": -0.24}}, {"step": "SiCl3* → SiCl2* + Cl*", "rev-vdW-DF2": [-0.22, 0.22, 10.3, 10.7, 10.9], "r²SCAN+rVV10": [-0.31, 0.11, 11.4, 11.6, 11.7], "optB88-vdW": [-0.08, 0.37, 8.7, 9.3, 9.8], "RPBE": [-0.03, 0.39, 8.4, 9.1, 9.6], "bonds_at_the_saddle": "Si–Cl 2.92 Å", "log10_prefactor": 12.6}, {"step": "NiCl2* → NiCl* + Cl*", "times": "2", "rev-vdW-DF2": [-0.18, 0.22, 10.5, 10.9, 11.2], "r²SCAN+rVV10": [-0.25, 0.22, 10.4, 10.8, 11.1], "optB88-vdW": [-0.13, 0.24, 10.2, 10.7, 11.0], "RPBE": [-0.12, 0.22, 10.4, 10.8, 11.1], "bonds_at_the_saddle": "Ni–Cl 2.87 Å", "log10_prefactor": 12.8}, {"step": "SiCl2* → SiCl* + Cl*", "rev-vdW-DF2": [-0.13, 0.1, 11.6, 11.8, 11.9], "r²SCAN+rVV10": [-0.01, 0.17, 10.9, 11.2, 11.4], "optB88-vdW": [-0.16, 0.09, 11.8, 11.9, 12.0], "RPBE": [-0.35, 0.09, 11.7, 11.9, 12.0], "bonds_at_the_saddle": "Si–Cl 2.75 Å", "log10_prefactor": 12.7}, {"step": "SiCl* → Cl* + Si*", "rev-vdW-DF2": [-0.21, 0.32, 8.9, 9.5, 9.9], "r²SCAN+rVV10": [-0.26, 0.32, 9.0, 9.6, 10.0], "optB88-vdW": [-0.17, 0.35, 8.6, 9.2, 9.7], "RPBE": [0.03, 0.52, 6.8, 7.8, 8.4], "bonds_at_the_saddle": "Si–Cl 2.28 Å", "log10_prefactor": 12.3}, {"step": "NiCl* → Ni* + Cl*", "times": "2", "rev-vdW-DF2": [0.12, 0.25, 9.9, 10.3, 10.7], "r²SCAN+rVV10": [0.35, 8.9, 9.5, 10.0], "optB88-vdW": [0.05, 0.2, 10.4, 10.8, 11.1], "RPBE": [0.07, 0.21, 10.3, 10.7, 11.0], "bonds_at_the_saddle": "Ni–Cl 3.02 Å", "log10_prefactor": 12.6}, {"step": "SiCl3* + Cl* → SiCl4*", "times": "7", "rev-vdW-DF2": [1.15, 1.55, -4.1, -1.2, 0.8], "r²SCAN+rVV10": [1.18, 1.62, -4.9, -1.9, 0.2], "optB88-vdW": [1.1, 1.54, -4.0, -1.1, 0.9], "RPBE": [1.02, 1.52, -3.9, -1.0, 1.0], "bonds_at_the_saddle": "Si–Cl 2.08 Å", "log10_prefactor": 12.4}, {"step": "SiCl4* → SiCl4(g)", "times": "7", "rev-vdW-DF2": [0.95, 0.95, 6.8, 8.4, 9.4], "r²SCAN+rVV10": [1.14, 1.14, 4.7, 6.6, 8.0], "optB88-vdW": [0.99, 0.99, 6.4, 8.0, 9.1], "RPBE": [-0.09, 0.0, 13.0, 13.1, 13.1], "log10_prefactor": 16.7}, {"step": "2 H* → H2*", "times": "4", "rev-vdW-DF2": [-0.04, 0.4, 9.3, 10.1, 10.7], "r²SCAN+rVV10": [-0.05, 0.37, 9.7, 10.4, 10.9], "optB88-vdW": [-0.09, 0.4, 9.4, 10.2, 10.7], "RPBE": [-0.01, 0.47, 8.7, 9.6, 10.2], "bonds_at_the_saddle": "H–H 1.59 Å", "log10_prefactor": 13.7}, {"step": "H2* → H2(g)", "times": "4", "rev-vdW-DF2": [0.58, 0.58, 9.0, 9.9, 10.6], "r²SCAN+rVV10": [0.73, 0.73, 7.4, 8.6, 9.5], "optB88-vdW": [0.52, 0.52, 9.7, 10.5, 11.1], "RPBE": [0.37, 0.37, 11.2, 11.7, 12.1], "log10_prefactor": 15.0}, {"step": "Ni* → Ni(s)", "times": "2", "reaction_energy_eV": {"rev-vdW-DF2": -0.06, "r²SCAN+rVV10": -0.2, "optB88-vdW": -0.02, "RPBE": 0.08}}, {"step": "1/2 Ni(s) + Si* → 1/2 NiSi2(s)", "times": "4", "reaction_energy_eV": {"rev-vdW-DF2": -0.05, "r²SCAN+rVV10": -0.16, "optB88-vdW": -0.03, "RPBE": 0.04}}, {"step": "3/4 NiSi2(s) → 1/4 Ni3Si2(s) + Si*", "times": "8/3", "reaction_energy_eV": {"rev-vdW-DF2": -0.34, "r²SCAN+rVV10": -0.22, "optB88-vdW": -0.33, "RPBE": -0.41}}, {"step": "2 Ni3Si2(s) → 3 Ni2Si(s) + Si*", "times": "1/3", "reaction_energy_eV": {"rev-vdW-DF2": -0.19, "r²SCAN+rVV10": -0.08, "optB88-vdW": -0.22, "RPBE": -0.27}}]}]}, "competing_reactions": {"fastest_steps_of_each_reactant_and_ligand": {"Ni(tmeda)Cl2*": [{"step": "Ni(tmeda)Cl2* → NiCl2* + tmeda*", "values": "as above"}, {"step": "Ni(tmeda)Cl2* → Ni(tmeda)Cl* + Cl*", "rev-vdW-DF2": [-1.38, 0.33, 10.1, 10.7, 11.2], "r²SCAN+rVV10": [-1.44, 0.03, 13.0, 13.1, 13.1], "optB88-vdW": [-1.18, 0.28, 10.6, 11.2, 11.5], "RPBE": [-0.93, 0.26, 10.9, 11.3, 11.7], "bonds_at_the_saddle": "Ni–Cl 3.02 Å", "log10_prefactor": 13.6}, {"step": "Ni(tmeda)Cl2* → Ni(CH3N(CH3)CH2CHN(CH3)CH3)Cl2* + H*", "rev-vdW-DF2": [-0.89, 0.75, 8.5, 9.6, 10.4], "r²SCAN+rVV10": [-0.89, 0.9, 6.9, 8.2, 9.2], "optB88-vdW": [-0.69, 0.86, 7.2, 8.5, 9.5], "RPBE": [-0.22, 1.0, 5.7, 7.3, 8.4], "bonds_at_the_saddle": "C–H 1.89 Å", "log10_prefactor": 16.1}, {"step": "Ni(tmeda)Cl2* → Ni(tmeda)Cl2(g)", "rev-vdW-DF2": [2.59, 2.59, -9.0, -4.4, -1.2], "r²SCAN+rVV10": [2.32, 2.32, -6.1, -2.0, 0.9], "optB88-vdW": [2.69, 2.69, -10.1, -5.3, -1.9], "RPBE": [0.89, 0.89, 9.1, 10.6, 11.6], "log10_prefactor": 18.4}], "SiHCl3*": [{"step": "SiHCl3* → SiCl3* + H*", "rev-vdW-DF2": [-0.25, 0.04, 12.9, 13.0, 13.0], "r²SCAN+rVV10": [-0.22, 0.06, 12.7, 12.8, 12.9], "optB88-vdW": [-0.24, 0.03, 13.0, 13.0, 13.0], "RPBE": [0.06, 12.6, 12.7, 12.8], "bonds_at_the_saddle": "Si–H 2.23 Å", "log10_prefactor": 13.3}, {"step": "SiHCl3* → SiHCl2* + Cl*", "rev-vdW-DF2": [-0.68, 0.26, 9.6, 10.1, 10.4], "r²SCAN+rVV10": [-0.83, 0.28, 9.4, 9.9, 10.3], "optB88-vdW": [-0.53, 0.28, 9.4, 9.9, 10.3], "RPBE": [-0.44, 0.3, 9.2, 9.7, 10.1], "bonds_at_the_saddle": "Si–Cl 2.37 Å", "log10_prefactor": 12.4}, {"step": "SiHCl3* → SiHCl3(g)", "rev-vdW-DF2": [1.57, 1.57, 0.3, 3.1, 5.0], "r²SCAN+rVV10": [1.81, 1.81, -2.3, 1.0, 3.2], "optB88-vdW": [1.52, 1.52, 0.9, 3.6, 5.4], "RPBE": [0.62, 0.62, 10.4, 11.4, 12.1], "log10_prefactor": 16.9}], "H2*": [{"step": "H2* → 2 H*", "rev-vdW-DF2": [0.04, 0.44, 9.3, 10.0, 10.5], "r²SCAN+rVV10": [0.05, 0.41, 9.6, 10.2, 10.7], "optB88-vdW": [0.09, 0.48, 8.9, 9.6, 10.2], "RPBE": [0.01, 0.48, 8.9, 9.7, 10.2], "bonds_at_the_saddle": "H–H 1.59 Å", "log10_prefactor": 13.9}, {"step": "H2* → H2(g)", "values": "as above"}, {"step": "H2* + Cl* → HCl* + H*", "note": "Its top isn't a converged saddle, but is held where a learned potential's was.", "rev-vdW-DF2": [1.11, 1.12, 2.2, 4.1, 5.4], "r²SCAN+rVV10": [1.2, 1.24, 1.0, 3.1, 4.6], "optB88-vdW": [1.12, 1.16, 1.8, 3.8, 5.1], "RPBE": [0.95, 1.06, 2.9, 4.6, 5.9], "log10_prefactor": 14.0}], "tmeda*": [{"step": "tmeda* → CH3N(CH3)CH2CHN(CH3)CH3* + H*", "rev-vdW-DF2": [0.39, 1.18, 2.7, 4.7, 6.0], "r²SCAN+rVV10": [0.36, 1.16, 3.0, 4.8, 6.2], "optB88-vdW": [0.49, 1.34, 1.1, 3.3, 4.9], "RPBE": [0.48, 1.32, 1.3, 3.5, 5.0], "bonds_at_the_saddle": "C–H 1.54 Å", "log10_prefactor": 15.1}, {"step": "tmeda* → tmeda(g)", "values": "as above"}]}, "the_precursor_alone": {"about": "One dose and purge of the precursor on the clean face at 400 °C, in rev-vdW-DF2's simulation.", "gases_given_off_less_taken_up_per_nm2": {"Ni(tmeda)Cl2(g)": -15, "tmeda(g)": 12, "H2(g)": 5.1, "SiCl4(g)": 5.0, "HCl(g)": 2.4, "HCN(g)": 1.5, "CH3N(CH3)CHCHN(CH3)CH3(g)": 1.4}, "left_on_each_nm2": {"Ni*": 3.8, "NiCl2*": 2.8, "C2*": 1.2, "Cl*": 0.53, "NiCl*": 0.11}, "one_of_its_routes": "Ni(tmeda)Cl2(g) → NiCl2* + tmeda(g)", "steps": [{"step": "Ni(tmeda)Cl2(g) → Ni(tmeda)Cl2*", "values": "as above"}, {"step": "Ni(tmeda)Cl2* → NiCl2* + tmeda*", "values": "as above"}, {"step": "tmeda* → tmeda(g)", "values": "as above"}]}, "by_thermodynamics": {"about": "Each reactant's most favourable overall reaction by itself or with the film, whatever its rate, among the calculated solids and this network's gases, by rev-vdW-DF2's free energy at 300 °C.", "Ni(tmeda)Cl2": {"reaction": "74/7 Ni2Si(s) + Ni(tmeda)Cl2(g) → 5/7 Ni31Si12(s) + 1/2 Si3N4(s) + 2 C(s) + 1/2 SiCl4(g) + 4 CH4(g)", "electronic energy, and free energy at 200, 300 and 400 °C with each gas at 1 bar, in eV": {"rev-vdW-DF2": [-4.79, -7.53, -8.01, -8.48], "r²SCAN+rVV10": [-4.49, -7.23, -7.71, -8.18], "optB88-vdW": [-5.32, -8.06, -8.54, -9.01], "RPBE": [-4.91, -7.65, -8.13, -8.6]}, "agreement": "The functionals agree on the sign at 300 °C, where they differ by up to 0.83 eV, or 10% of its mean size."}, "SiHCl3": {"reaction": "1/4 Ni2Si(s) + SiHCl3(g) → 1/2 NiSi(s) + 3/4 SiCl4(g) + 1/2 H2(g)", "electronic energy, and free energy at 200, 300 and 400 °C with each gas at 1 bar, in eV": {"rev-vdW-DF2": [-0.1, -0.16, -0.17, -0.18], "r²SCAN+rVV10": [-0.08, -0.15, -0.16, -0.17], "optB88-vdW": [-0.07, -0.13, -0.14, -0.15], "RPBE": [0.0, -0.07, -0.07, -0.08]}, "agreement": "The functionals agree on the sign at 300 °C, where they differ by up to 0.10 eV, or 74% of its mean size."}, "H2": "none"}, "decomposition_in_the_gas": {"method": "Single points in Gaussian bases in our DFT code, on PBE0-D3(BJ) structures, for the single steps that a search with the learned potential OrbMol-v2 found likeliest. Saddles have transition-state theory's rates, and bonds that break without one a ceiling, from rejoining at every collision. The rates are for 10 Pa of the vapour in 100 Pa of N2, and are forward ones alone, so less is lost where the products rejoin. Surfaces, chains and routes of several steps aren't counted, and can be far faster. Against 5 measured rates of silanes' and aluminium alkyls' eliminations at high pressure, the rates were off by a mean factor of 18.1 in ωB97M-V, 19.8 in PBE0-D3(BJ) and 86.0 in r²SCAN-D4. As free-energy barriers, in ωB97M-V, 8 differences between them of over 0.2 eV (0.68 on average) were 29% off, and 100% had the right sign. So ωB97M-V missed our pass mark (tenfold, with differences under 50% off and 85% right in sign). No transition metal's rate was checked, nor the slowing at low pressure. These rates aren't in the simulation.", "Ni(tmeda)Cl2": {"fastest_at_400_°C": "Ni(tmeda)Cl2 → NiCl2 + tmeda", "doubts": ["Some of these results are doubtful; see the notes after them."], "log10 of a ceiling on the calculated channels' forward rate per second at 200, 300 and 400 °C": {"ωB97M-V": [-6.5, -2.2, 0.9], "PBE0-D3(BJ)": [-5.7, -1.5, 1.4], "r²SCAN-D4": [-5.7, -1.4, 1.5], "ωB97M(2)": [-7.6, -3.0, 0.1], "CCSD(T)": [-9.4, -4.5, -1.1]}, "notes_on_the_results": {"doubts": ["ωB97M-V's energy of Ni(tmeda)Cl2 → NiCl2 + tmeda is 26 kJ/mol below CCSD(T)'s 269 (both electronic), so the main value is unsure."]}}, "SiHCl3": {"fastest_at_400_°C": "SiHCl3 → SiCl2 + HCl", "log10 of the calculated channels' forward rate per second at 200, 300 and 400 °C": {"ωB97M-V": [-18.0, -12.5, -8.6], "PBE0-D3(BJ)": [-16.2, -11.0, -7.4], "r²SCAN-D4": [-15.6, -10.5, -7.0], "ωB97M(2)": [-18.8, -13.1, -9.2], "CCSD(T)": [-18.4, -12.8, -8.9]}}, "H2": {"fastest_at_400_°C": "H2 → 2 H", "log10 of a ceiling on the calculated channels' forward rate per second at 200, 300 and 400 °C": {"ωB97M-V": [-39.8, -31.6, -25.8], "PBE0-D3(BJ)": [-38.0, -30.1, -24.5], "r²SCAN-D4": [-39.4, -31.3, -25.6], "ωB97M(2)": [-39.8, -31.6, -25.8], "CCSD(T)": [-40.2, -31.9, -26.1]}}}}, "simulated_growth": {"about": "Simulated every 25 °C. Growth is the metal's atoms a nm² in the last cycle, and counts from 0.15. It's unlimited, as in chemical vapour deposition, if it's over 30 or if a dose of the precursor by itself still deposits over a quarter as much after 200 to 1,900 s of it, on the shared steps, which lack any traps or routes that this cycle's add. That deposit may then still be changing, by tenfold or more. What one reactant deposits otherwise is named at about that share, and etching is a net loss of the metal. Such rates assume an endless supply of gas. Self-limited growth needn't be saturated, since the cycle may clear the residues that stop a reactant by itself. A window is where growth is self-limited, the metal's share of the deposit is within 9 at.% of the film's, the precursor doesn't go on depositing with its residues, and no foreign solid is named. One is named only if it's favoured at the end of every dose (in unlimited growth, of the precursor's), among the elements and the incomplete set of compounds, nearly all binary, that were calculated. The face also has to hold over one atom a nm² of each of its foreign elements, even if only in whole ligands, so a solid may be favoured within a window too. Of several, the one that gains most for each of its atoms is named, though another may be more stable. All four functionals put every checked deposition from a halide, a carbonyl or RuO4 too far uphill, by about half of its enthalpy's mean size, so a lack of growth, or etching, may be false even where they agree.", "doubt": "Any metal from the precursor by itself grows at this compound face's rates, though it would soon cover the face, so such growth may be false. The precursor's carbon has no sink in the model's main runs, so any that stays shuts the face, and limits the growth by assumption. A lack of deposition by the precursor alone, or a window's upper end, is therefore no sign that it's stable. In the other limit, if its carbon can also become graphite with no barrier, which may be too easy, the precursor alone first goes on depositing at 350 °C in rev-vdW-DF2. Only bare C atoms and chains become graphite, so any other fragments can jam the face, and delay that by over 100 K. NiCl2 leaves as fast as its vapour pressure in the model allows at 350 to 375 °C in r²SCAN+rVV10. That rate is an upper bound, and the pressure can be several powers of ten off, so any etching, onset or end of growth there is unsure. Each functional takes free Ni(tmeda)Cl2 at its own lowest spin, with 0 unpaired electrons in rev-vdW-DF2, but 2 in r²SCAN+rVV10 and 2 in RPBE. On the face they all began from rev-vdW-DF2's spin, so one that favours another may bind it too weakly, by up to several tenths of an eV. Up to 400 °C the film is etched as NiCl2 in only some functionals (400 °C in RPBE), so that may be their error. At 400 °C that gas's vapour pressure is about 1e0 Pa in rev-vdW-DF2, 1e-4 Pa in r²SCAN+rVV10, 1e-1 Pa in optB88-vdW and 1e9 Pa in RPBE. In rev-vdW-DF2 at 100 and 175 to 400 °C a dose converts or removes nearly all of the main solid in the one layer within reach, so with a deeper reach it might go on.", "rev-vdW-DF2": {"°C": [100, 150, 200, 250, 300, 350, 400], "Ni in a cycle": [2.3, 7.1, 15, 18, 17, 23, 21], "Si in a cycle": [1.1, 3.6, 11, 16, 8.3, 12, 11], "Ni from the precursor alone, with no sink for its carbon": [0, 0, 0.014, 0.013, 0.073, 0.71], "Ni from the precursor alone, if its residues can form solids, and its carbon graphite, with no barrier": [0, 0, 0.014, 0.012, 0.074, 0.73], "C left in broken ligands by its first dose": [0.017, 0, 0.73], "at_50_°C_where_the_cycles_give_no_growth": {"left_on_each_nm2": {"NiCl2*": 3.3, "SiCl3*": 3.2, "Cl*": 0.94}, "most_limiting_step": "H2* + Cl* → HCl* + H*, in the dose and purge of H2. Its barrier on the bare face is 1.12 eV. Made ten times faster both ways, it raises the growth a few cycles later from 0.1 to 0.31, the most of 23 tried that pile up no residue. Over the last 20 of 200 more cycles the mean growth is 0.31 with that haste, and 0.1 without."}}, "r²SCAN+rVV10": {"outcomes": {"50 °C": "no growth of Ni2Si", "200 °C": "self-limited growth; a dose converts or removes nearly all of the main solid within reach, so the amounts may depend on that assumed depth", "225 to 350 °C": "self-limited growth, off the film's composition; a dose converts or removes nearly all of the main solid within reach, so the amounts may depend on that assumed depth", "375 to 575 °C": "unlimited growth, off the film's composition, with solid C favoured; a dose converts or removes nearly all of the main solid within reach, so the amounts may depend on that assumed depth", "600 to 650 °C": "unlimited growth, with solid C favoured; a dose converts or removes nearly all of the main solid within reach, so the amounts may depend on that assumed depth"}, "°C": [100, 150, 200, 250, 300, 350, 400], "Ni in a cycle": [1.2, 8.8, 16, 23, 28, 35], "Si in a cycle": [0.62, 1.2, 5.7, 16, 30, 50, 35], "Ni from the precursor alone, with no sink for its carbon": [0, 0, 0, 0.021, 0, 0.011, 0.044], "Ni from the precursor alone, if its residues can form solids, and its carbon graphite, with no barrier": [0, 0, 0, 0.019, 0, 0.011, 0.045], "still_changing_in_the_last_cycle": "50 °C", "C left in broken ligands by its first dose": [0, 0.012, 0.01, 0.22, 0.99, 2.2], "at_50_°C_where_the_cycles_give_no_growth": {"left_on_each_nm2": {"NiCl2*": 3.4, "SiCl3*": 3.2, "Cl*": 0.63}, "most_limiting_step": "H2* + Cl* → HCl* + H*, in the dose and purge of H2. Its barrier on the bare face is 1.24 eV. Made ten times faster both ways, it raises the growth a few cycles later from 0.014 to 0.054, the most of 15 tried that pile up no residue. Over the last 20 of 200 more cycles the mean growth is 0.055 with that haste, and 0.015 without."}}, "optB88-vdW": {"°C": [100, 150, 200, 250, 300, 350, 400], "Ni in a cycle": [0.6, 4.7, 12, 14, 22, 19, 18], "Si in a cycle": [0.3, 2.4, 5.8, 7.1, 11, 9.3, 8.8], "Ni from the precursor alone, with no sink for its carbon": [0, 0, 0, 0, 0.022, 0.075, 0.26], "Ni from the precursor alone, if its residues can form solids, and its carbon graphite, with no barrier": [0, 0, 0, 0, 0.022, 0.076, 0.27], "C left in broken ligands by its first dose": [0, 0, 0, 0.01, 0.15, 0.65, 1.5], "at_75_°C_where_the_cycles_give_no_growth": {"left_on_each_nm2": {"SiCl3*": 3.2, "NiCl2*": 3.1, "Cl*": 1.3}, "most_limiting_step": "SiCl3* + Cl* → SiCl4*, in the dose and purge of SiHCl3. Its barrier on the bare face is 1.54 eV. Made ten times faster both ways, it raises the growth a few cycles later from 0.11 to 0.57, the most of 15 tried that pile up no residue. Over the last 20 of 200 more cycles the mean growth is 0.54 with that haste, and 0.12 without."}}, "RPBE": {"outcomes": {"50 to 75 °C": "no growth of Ni2Si", "100 to 200 °C": "self-limited growth", "225 °C": "self-limited growth; a dose converts or removes nearly all of the main solid within reach, so the amounts may depend on that assumed depth", "400 to 650 °C": "etching; a dose converts or removes nearly all of the main solid within reach, so the amounts may depend on that assumed depth"}, "°C": [100, 150, 200, 250, 300, 350, 400], "Ni in a cycle": [0.38, 3.2, 4.2, 4.1, 3.1, -9.3], "Si in a cycle": [0.15, 0.57, 1.2, 1.9, 1.8, 1.2, -4.6], "Ni from the precursor alone, with no sink for its carbon": [0, 0, 0, 0, 0, 0, 0], "Ni from the precursor alone, if its residues can form solids, and its carbon graphite, with no barrier": [0, 0, 0, 0, 0, 0, 0], "C left in broken ligands by its first dose": [0, 0, 0, 0, 0, 0, 0], "at_75_°C_where_the_cycles_give_no_growth": {"left_on_each_nm2": {"NiCl2*": 3.3, "Ni*": 0.64, "NiCl*": 0.57}, "most_limiting_step": "Cl* + H* → HCl*, in the dose and purge of H2. Its barrier on the bare face is 1.00 eV. Made ten times faster both ways, it raises the growth a few cycles later from 0.1 to 0.4, the most of 15 tried that pile up no residue. Over the last 20 of 200 more cycles the mean growth is 0.4 with that haste, and 0.1 without."}}, "rev-vdW-DF2, if every adsorbate crowds every other": {"50 to 150 °C": "no growth of Ni2Si", "175 to 200 °C": "self-limited growth, off the film's composition", "250 to 450 °C": "self-limited growth; a dose converts or removes nearly all of the main solid within reach, so the amounts may depend on that assumed depth", "475 to 550 °C": "unlimited growth, with solid C favoured; a dose converts or removes nearly all of the main solid within reach, so the amounts may depend on that assumed depth", "575 to 650 °C": "unlimited growth, with solid C favoured"}, "rev-vdW-DF2, if a metal atom can join or leave the film with one halogen, as at a kink": {"50 °C": "no growth of Ni2Si", "75 °C": "self-limited growth", "100 °C": "self-limited growth; a dose converts or removes nearly all of the main solid within reach, so the amounts may depend on that assumed depth", "175 to 200 °C": "self-limited growth; a dose converts or removes nearly all of the main solid within reach, so the amounts may depend on that assumed depth", "225 to 250 °C": "self-limited growth, off the film's composition; a dose converts or removes nearly all of the main solid within reach, so the amounts may depend on that assumed depth", "275 to 500 °C": "self-limited growth; a dose converts or removes nearly all of the main solid within reach, so the amounts may depend on that assumed depth", "525 to 625 °C": "unlimited growth, with solid C favoured; a dose converts or removes nearly all of the main solid within reach, so the amounts may depend on that assumed depth", "650 °C": "unlimited growth, with solid C favoured"}}, "one_simulated_cycle": {"about": "Cycle 7 of rev-vdW-DF2's simulation at 275 °C, on each nm². Only the largest amounts are given.", "doses": [{"dose": "Ni(tmeda)Cl2", "gases_given_off_less_taken_up": {"Ni(tmeda)Cl2(g)": -18, "tmeda(g)": 16, "SiCl4(g)": 4.7, "SiHCl3(g)": 2.9, "H2(g)": 2.8, "HCN(g)": 1.4, "C2H2(g)": 0.9}, "left_after_its_purge": {"Ni*": 3.6, "NiCl2*": 3.3, "C2*": 0.49, "Cl*": 0.31, "NiCl*": 0.12}, "change_in_solids": {"Ni3Si(s)": 5.5, "Ni2Si(s)": -2.8, "NiSi(s)": -2.7, "Ni(s)": 1.6, "Ni3Si2(s)": -0.2}}, {"dose": "SiHCl3", "gases_given_off_less_taken_up": {"SiHCl3(g)": -510, "SiCl2(g)": 270, "SiCl4(g)": 220, "H2(g)": 210, "HCl(g)": 96, "C2H2(g)": 0.47, "SiH2Cl2(g)": 0.12}, "left_after_its_purge": {"Cl*": 7.2, "SiCl*": 7.0, "Si*": 0.59, "SiCl2*": 0.095}, "change_in_solids": {"NiSi(s)": 11, "Ni2Si(s)": 6.8, "Ni3Si(s)": -5.5, "Ni(s)": -1.6, "Ni3Si2(s)": 0.59}}, {"dose": "H2", "gases_given_off_less_taken_up": {"HCl(g)": 9.5, "H2(g)": -5.5, "SiHCl3(g)": 1.5}, "left_after_its_purge": {"Si*": 7.7, "Cl*": 0.31}, "change_in_solids": {"NiSi(s)": -3.1, "Ni2Si(s)": 1.5}}]}, "simulated_window_up_to_400_°C": {"rev-vdW-DF2": "75 to 200 and 275 to 400 °C", "r²SCAN+rVV10": "75 to 200 °C", "optB88-vdW": "100 to 400 °C", "RPBE": "100 to 375 °C", "agreement": "All have one, and share 100 to 200 °C.", "rev-vdW-DF2, if every adsorbate crowds every other": "225 to 400 °C", "rev-vdW-DF2, if a metal atom can join or leave the film with one halogen, as at a kink": "75 to 200 and 275 to 400 °C", "what the precursor's own deposition leaves of each window if its carbon can also become graphite with no barrier": {"rev-vdW-DF2": "75 to 200 and 275 to 400 °C", "r²SCAN+rVV10": "75 to 200 °C", "optB88-vdW": "100 to 400 °C", "RPBE": "100 to 375 °C"}, "caveat": "Within rev-vdW-DF2's window, a long dose of the precursor by itself favours solid C. It might go on decomposing on that solid, which the model can't show, so a real window may end far lower.", "self-limited growth, without the window's other conditions": {"rev-vdW-DF2": "75 to 400 °C", "r²SCAN+rVV10": "75 to 350 °C", "optB88-vdW": "100 to 400 °C", "RPBE": "100 to 375 °C"}}}